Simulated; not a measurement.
{"formula": "BaTiO3", "space_group": "P4mm", "property": "the elastic constants, and the bulk, shear and Young's moduli", "method": {"name": "small strains, starting from the crystal as relaxed in vdW-DF3-opt2", "program": "VASP 6.6.1", "run_in": "vdW-DF3-opt2", "as_run": ["VASP strained the relaxed crystal, in vdW-DF3-opt2."], "in_general": "The cell is strained slightly along each independent direction, its atoms are relaxed, and the elastic constants are read from the stresses, in the ground state's own method and magnetic order. The moduli are Hill's means for a dense polycrystal at 0 K. They say how a perfect crystal gives at first, and nothing of when it yields or breaks. Our DFT code, VASP or ABINIT gives the forces and stresses, and our own scripts fit the constants to them. Outside our DFT code they also relax the atoms, and they correct VASP's stress for its cutoff."}, "notes": ["VASP strained the relaxed crystal, in vdW-DF3-opt2."], "caution": "Some of these results are doubtful; see the notes after them.", "structure": {"cell": {"a": 3.975, "c": 4.066}, "sites": [["Ba", "1a", 0, 0, 0], ["Ti", "1b", 0.5, 0.5, 0.4839], ["O", "1b", 0.5, 0.5, 0.03], ["O", "2c", 0.5, 0, 0.5186]], "relaxed_in": "vdW-DF3-opt2", "starting_structure": "a measured one from the Crystallography Open Database"}, "values": {"bulk_modulus_in_GPa": null, "shear_modulus_in_GPa": null, "Young's_modulus_in_GPa": null}, "notes_on_the_results": {"notes": ["Stiffness: no reliable result. Two cells with opposite strains lie on average 0.50 meV per atom lower than they would if their stress were linear in the strain, so the stresses give no reliable elastic constants. That happens where the atoms are about to shift off their places, and any strain of that kind tips them.", "A linear fit to the stresses all the same gives, in GPa, C₁₁ = 293, C₁₂ = 104, C₁₃ = 88.7, C₃₃ = 142, C₄₄ = 91.1, C₆₆ = 125 (atoms relaxed under strains of about 1%, x along a and y in the plane of a and b). Hill's mean of those gives a bulk modulus of 134 GPa and a shear modulus of 86.1 GPa. These numbers may be far off, and don't count as results."]}, "run_times": {"this_calculation": ["The learned potential PET-OMat, finite-difference Hessian to precondition DFT's relaxation, 5 runs (5 atoms): 9 to 10 s each on 4 vCPUs (AMD EPYC), summing to 46 s.", "VASP, vdW-DF3-opt2 relaxation in a fixed cell for the elastic constants, 5 runs (5 atoms, 250 k-points): from 30 s (2 steps) to 4.4 min (10 steps) on 16 vCPUs, summing to 10 min.", "Together these used 2.8 vCPU-hours."]}}